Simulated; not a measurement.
{"formula": "Sr3B2S6", "space_group": "C2/c", "property": "point defect", "of": {"defect": "Be on B's site"}, "method": {"name": "HSE06 supercell at one k-point, with the atoms held where r²SCAN left them after a search in PBEsol, and corrected for its size", "program": "VASP 6.6.1, with our DFT code for the band gap and the permittivities, and pydefect 0.10.1 for the correction", "known_error": "Only two deep acceptors' levels were checked, which were 0.06 and 0.13 eV deeper than measured; it binds localised holes less deeply than our study in r²SCAN, by up to 2 eV in the widest gaps."}, "notes": ["Charges from +1 to −1 were calculated, in a supercell of 66 atoms whose images lie 10.2 Å apart. There, at one mean-value k-point, away from Γ, VASP relaxed ten defect structures with PBEsol, and then, with r²SCAN, the best at each charge that the defect held. A relaxation stops, often at its first step in the second functional, once it is predicted to gain under 4 meV more in the first or 8 meV in the second, and that gain is counted. One that runs out of steps may have up to 50 meV left. The size correction (after Kumagai and Oba) uses a static permittivity of 8.8 to 9.2 by axis.", "This Be has no valence electron left to give once the defect's charge is −1, so at +1 the further holes are on the host's atoms. Only the nearest neighbours are listed, so longer bonds may be left out.", "The remaining notes are on the crystal's structure and ground state.", "The gap in r²SCAN is typically 20 to 30% too narrow, by our tests."], "caution": "Some of these results are doubtful; see the notes after them.", "values": {"host_band_gap_eV": 3.3, "stable_charges": null, "transition_levels": [{"charges": "+1/-1", "above_valence_band_eV": null, "below_conduction_band_eV": null}]}, "structure": {"cell": {"a": 10.241, "b": 6.646, "c": 15.512, "beta": 102.3}, "sites": [["Sr", "4e", 0, 0.0192, 0.25], ["Sr", "8f", 0.1628, 0.4862, 0.5868], ["B", "8f", 0.1386, 0.3967, 0.8649], ["S", "8f", 0.0744, 0.2027, 0.9294], ["S", "8f", 0.111, 0.3416, 0.3923], ["S", "8f", 0.2218, 0.3069, 0.7801]], "relaxed_in": "r²SCAN", "starting_structure": "a measured one from the Crystallography Open Database"}, "ground_state": {"method": "r²SCAN", "program": "our DFT code", "energy_above_hull_meV_per_atom": 0, "magnetic_order": "none"}, "notes_on_the_results": {"notes": ["VASP then ran HSE06 on four of the defect's structures and on the perfect cell, with the atoms held. Those are the states that were stable in r²SCAN or might become so, and the hybrid hasn't tested any other charge. The valence-band top is the perfect cell's highest level, moved by r²SCAN's step from its k-point to the true top, and the gap of 3.3 eV is HSE06's by our DFT code.", "As the Fermi level rises through the gap, the defect's charge seems to go from +1 to −1. (+1/−1) isn't settled: at a charge of 0, the study in r²SCAN, with self-interaction taken out, traps its hole, and the hybrid binds it less than that study does, and by under 0.6 eV if at all, on a structure from that study. Whatever that state's energy, the charges +1 and −1 cross 0.84 eV above the valence-band top and 2.46 eV below the conduction-band bottom, so the acceptor level is at least that deep. The charge of +1 may not be stable at all, since the state at a charge of 0 may lie lower.", "Counting from the valence-band top, the study from r²SCAN's energies, in the same gap, has (+1/0) unsettled at 0.60 eV; (0/−1) at 0.90 eV. That study's energy at a charge of 0 isn't plain r²SCAN's, whose self-interaction tends to spread a carrier. The trapped hole's energy is taken from its orbital, as calculated in the same structure without that carrier.", "At a charge of −1, it has 3 S at 1.98 to 2.02 Å, where B had 3 S at 1.83 Å. At a charge of +1, it has 3 S at 1.95 to 2.10 Å, where B had 3 S at 1.83 Å, and one S atom has moved 1.3 Å towards the defect's site, and two S have formed a bond of 2.12 Å.", "With self-interaction taken out, the study in r²SCAN traps a hole 0.90 eV from the valence-band top, at a charge of 0. Methods can differ by half an eV or more on such a carrier, even on one structure.", "These further numbers aren't settled. A state at a charge of 0 isn't counted, since a carrier is bound less than in r²SCAN with its self-interaction taken out. If it is counted, then by HSE06's own states, at +1, 0 and −1, the metastable (0/−1) lies 0.53 eV above the valence-band top.", "HSE06 often makes so wide a gap too narrow, by a few tenths of an eV or, in the widest, by over 2 eV, so levels may lie further from one edge or both than is given, and one just inside the true gap may be missed."]}, "run_times": {"this_property": ["Our DFT code, r²SCAN single point (22 atoms, 24 k-points): 12 s on 4 vCPUs (AMD EPYC).", "Our DFT code, HSE06 single point with band energies (22 atoms, 30 k-points, bands at 4 k-points): 2.3 min on 32 vCPUs (AMD EPYC).", "Our DFT code, r²SCAN single point with band energies (22 atoms, 36 k-points, bands at 4 k-points): 18 s on 4 vCPUs (AMD EPYC).", "Our DFT code, r²SCAN DFPT Γ-point phonons, permittivity and Born charges with their ground state (22 atoms, 32 k-points, further k-points of its own for the field's response): 81 s on 16 vCPUs (AMD EPYC).", "pydefect, finite-size charge corrections, 20 runs: 2 to 5 s each on 4 vCPUs (AMD EPYC), summing to 56 s.", "Its runs, timed or not, include those on the perfect crystal, and the semilocal search for the defect's structures."]}}